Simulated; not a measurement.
{"formula": "Ce(IO3)3", "space_group": "P2_1/c", "property": "relaxed structure and formation energy", "method": {"name": "r²SCAN", "program": "our DFT code", "known_error": "On oxides and halides in our tests, it missed measured formation enthalpies by 0.07 eV per atom and volumes by 1% on average. Its competing phases and elements may have used any of our builds. Put on one zero, their energies agreed within 0.13 meV per atom in nine of ten, but about one magnetic run in fifty ended in another state."}, "notes": ["A learned potential took the relaxation's first steps, and DFT finished it. No distortion of lower symmetry was looked for, except any that an order of spins or orbitals brings, so the crystal may be unstable against one.", "The values with spin–orbit coupling rest on a further run, with no atom moved and the spins started along c. All the others leave it out. In our tests on six compounds, our DFT code and VASP differed by 0.01 eV per atom on average in the coupling's effect on the formation energy.", "The hull is built from a list of measured and predicted phases of these elements, in the same method. Most of those were relaxed by a learned potential and then loosely by DFT, which in a few left the potential's cell as it was.", "A label such as I1 counts that element's sites, in the structure's order.", "The formation energy is relative to fcc Ce, solid I₂ and O₂ molecules.", "r²SCAN leaves the 4f electron of trivalent Ce at the Fermi level, which can make an insulator a metal. A partly filled 4f shell has several states in r²SCAN, and a calculation can end in one that is up to 0.1 eV per atom above the lowest.", "r²SCAN can choose the wrong magnetic order, or give one to a crystal that really has none.", "The moment on Ce is the spin alone, without the orbital moment, which opposes the spin and is usually larger."], "caution": "Some of these results are doubtful; see the notes after them.", "structure": {"cell": {"a": 8.904, "b": 5.999, "c": 16.895, "beta": 114.64}, "sites": [["Ce", "4e", 0.1388, 0.2341, 0.0993], ["I", "4e", 0.0703, 0.1871, 0.35], ["I", "4e", 0.3601, 0.6387, 0.5226], ["I", "4e", 0.415, 0.5929, 0.8008], ["O", "4e", 0.0613, 0.0488, 0.704], ["O", "4e", 0.0938, 0.0914, 0.4571], ["O", "4e", 0.0939, 0.6097, 0.6703], ["O", "4e", 0.136, 0.6002, 0.4908], ["O", "4e", 0.3321, 0.5912, 0.8822], ["O", "4e", 0.3419, 0.1802, 0.2549], ["O", "4e", 0.3595, 0.0854, 0.9476], ["O", "4e", 0.3724, 0.4968, 0.1331], ["O", "4e", 0.4042, 0.0273, 0.1197]], "relaxed_in": "r²SCAN", "before_relaxation": {"source": "a measured one from the Crystallography Open Database", "space_group": "P2_1/c", "cell": {"a": 8.919, "b": 5.962, "c": 16.837, "beta": 114.75}, "sites": [["Ce", "4e", 0.1387, 0.2365, 0.0997], ["I", "4e", 0.0698, 0.1885, 0.3491], ["I", "4e", 0.3586, 0.6371, 0.5228], ["I", "4e", 0.4156, 0.5907, 0.8019], ["O", "4e", 0.062, 0.0468, 0.7064], ["O", "4e", 0.0918, 0.0882, 0.4559], ["O", "4e", 0.0919, 0.6061, 0.6703], ["O", "4e", 0.1356, 0.6017, 0.4923], ["O", "4e", 0.3332, 0.5911, 0.8836], ["O", "4e", 0.3411, 0.1821, 0.2555], ["O", "4e", 0.357, 0.0855, 0.9472], ["O", "4e", 0.3717, 0.5007, 0.1325], ["O", "4e", 0.4048, 0.0295, 0.1202]]}}, "values": {"formation_energy_eV_per_atom": -1.044, "energy_above_hull_meV_per_atom": 19, "cohesive_energy_eV_per_atom": 3.61, "band_gap_eV": 0.87, "gap_is_direct": true, "least_direct_gap_eV": 0.87, "density_g_per_cm3": 5.38, "volume_Å3_per_atom": 15.77, "magnetic_order": "ferromagnetic", "kind_of_order_is_decided_in_this_method": false, "net_moment_μB_per_formula_unit": 1.0, "formation_energy_with_spin_orbit_eV_per_atom": -1.029, "band_gap_with_spin_orbit_eV": 0.78, "dimensions_of_bonding": 3, "is_polar": false, "nearest_neighbours_Å": {"I–O": 1.81, "Ce–O": 2.42}, "neighbours": {"Ce": "9 O at 2.42 to 2.85 Å", "I1 and I3": "3 O at 1.81 to 1.83 Å [IO₃ trigonal pyramid]", "I2": "4 O (1 at 1.82, 2 at 1.85 and 1 at 2.35 Å) [IO₃ trigonal pyramid]", "O1, O3, O6, O8 and O9": "1 I at 1.81 to 1.83 Å and 1 Ce at 2.48 to 2.56 Å", "O2 and O4": "1 I at 1.83 to 1.85 Å and 2 Ce (1 at 2.42 to 2.49 and 1 at 2.71 to 2.85 Å)", "O5": "1 I at 1.81 Å", "O7": "2 I at 1.85 and 2.35 Å (105° apart)"}, "lowest_mixture_of_other_formulas": [{"formula": "Ce2O(IO3)6", "space_group": "Pnma", "share_of_atoms": 0.969, "formation_energy_eV_per_atom": -1.037}, {"formula": "CeO2", "space_group": "Fm-3m", "share_of_atoms": 0.015, "formation_energy_eV_per_atom": -3.718, "structure_is_from": "the Materials Project"}, {"formula": "I2", "share_of_atoms": 0.015}], "energy_above_that_mixture_meV_per_atom": 19}, "measured": ["Measured at 290 K: a = 8.919 Å, b = 5.962 Å, c = 16.837 Å and β = 114.75° (Chen et al., Acta Crystallographica C, 2005; COD 2014793). The relaxed volume is 0.9% larger. In the measured cell, the relaxed fractional coordinates put every atom within 0.04 Å of its measured place.", "Measured on Ce(IO3)3 (phase not stated): density 5.35 g/cm³ (calculated X-ray density).", "Measured on Ce(IO3)3 (phase not stated): formation enthalpy -332 kcal/mol (298 K).", "Measured on Ce(IO3)3 (phase not stated): formation enthalpy -1389 kJ/mol (298.15 K).", "Measured on Ce(IO3)3 (phase not stated): formation enthalpy -1389 kJ/mol, or -1.107 eV/atom (298.15 K).", "Measured: volume 15.64 Å³/atom (290 K, diffraction)."], "notes_on_the_results": {"notes": ["The lowest orders that were compared lie within 1 meV per magnetic atom of each other, so in this method the crystal would order only below about 10 K, if at all, unless other pairs of spins couple more strongly.", "Through its 9 O, Ce shares edges with 2 Ce and 2 I, and corners with 5 I. Through its 3 O, I1 shares an edge with 1 Ce, and corners with 2 Ce. Through its 4 O, I2 shares edges with 1 Ce and 1 I, and a corner with 1 Ce. Through its 3 O, I3 shares corners with 2 Ce.", "The strongest bonds, judged by their lengths, form a three-dimensional network, which would be layers without the I–O bonds of 2.35 Å or more.", "Learned potentials relaxed some other structures of this formula and put them higher, and DFT didn't calculate them. The nearest is in space group Pmmn, and is estimated to lie about 180 meV per atom higher.", "The relaxed crystal is itself among the listed phases, one from the Materials Project, and the Materials Project or the COD lists a sample in its space group.", "The magnetic order is undecided, since the lowest states are too close to rank with confidence.", "The band gap is direct, at Γ. Both edges of the gap belong to the majority spin. The valence bands are as high at the zone-boundary point k = (0.5, 0, 0), to within 0.01 eV. Here k is in the reciprocal axes of the conventional cell.", "Beside the open 4f shell of trivalent Ce, the gap in r²SCAN usually opens at the 4f levels, and one of this size was typically a third of HSE06's in our tests."]}, "run_times": {"relaxation_and_ground_state": ["The learned potential PET-MAD, first guess at the structure, which DFT may not use (52 atoms): 21 s on 4 vCPUs (AMD EPYC).", "Our DFT code, r²SCAN single point, 10 runs (spin-polarised): from 2.5 min (52 atoms, 24 k-points, light settings) to 19 min (104 atoms, 12 k-points, light settings) on 16 vCPUs (AMD EPYC), summing to 69 min.", "Our DFT code, r²SCAN single point, 3 runs (spin-polarised): from 11 min (52 atoms, 60 k-points) to 29 min (104 atoms, 12 k-points, light settings) on 32 vCPUs, summing to 59 min.", "Our DFT code, r²SCAN relaxation (52 atoms, 24 k-points, spin-polarised, 13 steps): 28 min on 16 vCPUs (AMD EPYC).", "Our DFT code, r²SCAN single point, with its SCF unconverged, 2 runs (52 atoms, spin-polarised): 15 min (60 k-points) and 16 min (64 k-points) on 16 vCPUs (AMD EPYC).", "Our DFT code, r²SCAN single point, 5 runs (52 atoms): from 18 s (24 k-points, light settings) to 3.8 min (60 k-points, spin-polarised) on 16 vCPUs (AMD EPYC), summing to 7.8 min.", "Our DFT code, r²SCAN single point with band energies, 2 runs (52 atoms, 60 k-points, spin-polarised): 12 min (bands at 21 k-points) and 16 min (bands at 85 k-points) on 32 vCPUs (AMD EPYC).", "Our DFT code, r²SCAN single point with band energies (52 atoms, 18 k-points, bands at 16 k-points, spin-polarised): 10 min on 16 vCPUs (AMD EPYC).", "Our DFT code, r²SCAN+SOC single point with band energies (52 atoms, 18 k-points, bands at 16 k-points): 96 min on 16 vCPUs (AMD EPYC).", "Together these used 111 vCPU-hours."]}}